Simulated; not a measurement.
{"series": "Core levels after a step on bare Si(100), with buckled dimers (p(2×2)): HfL₄ dissociates at its bond to L", "what_changes": "the ligand L", "about": "These values are gathered from the members' own records, and the series may have further members that aren't given here. A pair of members is compared in the methods that have both. The methods disagree on it if two put it in opposite orders, each by more than any stated margin, and it's otherwise too close to tell if one is within that margin. Signs are counted likewise. A percentage is null where the mean size is within the margin. Agreement between methods doesn't show that they're right.", "quantities": [{"quantity": "Hf 4f7/2 binding energy from the clean face's vacuum level, in eV", "methods_and_checks": ["Plane-wave PAW DFT in VASP 6.6.1, as the difference of total energies with and without a core hole, corrected on a surface for the hole's periodic images. Each functional takes the same structure, which r²SCAN+rVV10 in our DFT code relaxed, mostly from a learned potential's proposal. Each element's binding energies are tied to one measured line, so the functionals' agreement on their size shows little, and it's their changes between members that test them. The runs have a frozen core, and on our test molecules r²SCAN's 2p shifts of Al, Si, P and S were on average 6 to 7% larger than all-electron PySCF's, by up to 0.6 eV, and some metals' were off by as large a share or more. A small shift whose initial- and final-state parts nearly cancel can be off by a larger one. A member with unlike atoms of an element gives the sort that its note names. Unless the quantity names an element, that atom can be of another element from one member to the next, as the one that binds comes first. Outside metals each face has its own zero, its vacuum level, so a change of binding energy between faces includes that of their potentials, and spectra wouldn't show it as it stands. Members can differ in their site and coverage, and their own records have the known errors."], "members": [{"member": "Cl", "note": "4f7/2 of Hf in Cl3Hf, bonded to 3 Cl, and to 2 Si of the surface; its own record has a doubt; its sort is unchecked against measurements. Its energy was slow to settle, probably as electrons drifted into a level that the hole pulls down, so every functional's value may include some or all of that transfer.", "r²SCAN": 21.4, "HSE06": 21.36, "PBEsol": 21.07}, {"member": "NEtMe", "note": "4f7/2 of Hf in C9H24HfN3, bonded to 3 N, and to Si of the surface; its own record has a doubt; its sort is unchecked against measurements. Its energy was slow to settle, probably as electrons drifted into a level that the hole pulls down, so every functional's value may include some or all of that transfer.", "HSE06": 20.86, "PBEsol": 20.51}]}, {"quantity": "shift from the substrate's own line, of a surface atom that the species has changed, in eV", "methods_and_checks": ["Plane-wave PAW DFT in VASP 6.6.1, as the difference of total energies with and without a core hole, corrected on a surface for the hole's periodic images. Each functional takes the same structure, which r²SCAN+rVV10 in our DFT code relaxed, mostly from a learned potential's proposal. Each element's binding energies are tied to one measured line, so the functionals' agreement on their size shows little, and it's their changes between members that test them. The runs have a frozen core, and on our test molecules r²SCAN's 2p shifts of Al, Si, P and S were on average 6 to 7% larger than all-electron PySCF's, by up to 0.6 eV, and some metals' were off by as large a share or more. A small shift whose initial- and final-state parts nearly cancel can be off by a larger one. A member with unlike atoms of an element gives the sort that its note names. Unless the quantity names an element, that atom can be of another element from one member to the next, as the one that binds comes first. Outside metals each face has its own zero, its vacuum level, so a change of binding energy between faces includes that of their potentials, and spectra wouldn't show it as it stands. Members can differ in their site and coverage, and their own records have the known errors."], "members": [{"member": "Cl", "note": "2p3/2 of surface Si bonded to 3 Si, and to Cl of the species; its sort is unchecked against measurements", "r²SCAN": 0.97, "HSE06": 1.0, "PBEsol": 0.87}, {"member": "NEtMe", "note": "2p3/2 of surface Si bonded to 3 Si, and to N of the species; the mean of 1 at 0.27 and 1 at 0.69 in r²SCAN; its own record has a doubt; its sort is unchecked against measurements", "r²SCAN": 0.48, "HSE06": 0.49, "PBEsol": 0.42}], "agreement": {"margin": 0.1, "all methods": {"on_each_member's_sign": {"agree": 2, "disagree": 0}, "on_each_pair's_order": {"agree": 1, "disagree": 0}}, "HSE06 against r²SCAN": {"on_each_member's_sign": {"agree": 2, "disagree": 0}, "on_each_pair's_order": {"agree": 1, "disagree": 0}, "mean_difference": 0.02, "mean_absolute_difference_as_percent_of_the_mean_size": 2.8, "mean_absolute_difference_in_changes_between_members_as_percent_of_their_mean_size": 4.1}, "PBEsol against r²SCAN": {"on_each_member's_sign": {"agree": 2, "disagree": 0}, "on_each_pair's_order": {"agree": 1, "disagree": 0}, "mean_difference": -0.08, "mean_absolute_difference_as_percent_of_the_mean_size": 11.0, "mean_absolute_difference_in_changes_between_members_as_percent_of_their_mean_size": 8.2}}}]}